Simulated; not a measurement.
{"series": "Ions by the loss of OH from M(NtBu)(OH), in the gas", "what_changes": "the central atom, M", "about": "These values are gathered from the members' own records, and the series may have further members that aren't given here. A pair of members is compared in the methods that have both. The methods disagree on it if two put it in opposite orders, each by more than any stated margin, and it's otherwise too close to tell if one is within that margin. Signs are counted likewise. A percentage is null where the mean size is within the margin. Agreement between methods doesn't show that they're right.", "quantities": [{"quantity": "the threshold at 0 K of dissociative attachment, with the electron on what is lost, in eV", "methods_and_checks": ["A threshold is the least energy that an electron has to bring for the parts at rest, with no barrier or resonance calculated, and a negative one means that the step gives out energy. Single points in PySCF, in a triple-zeta basis with diffuse functions (quadruple zeta for CCSD(T)), on ωB97X-D3(BJ) structures, with a shared spin–orbit shift and, unless the value is vertical, zero-point energy. A member may never have been made. Each ion has the lowest form that any start reached. Other isomers weren't searched for, and may lie lower. Thresholds of attachment aren't checked against measurements."], "members": [{"member": "e⁻ + Nb(NtBu)(OH) → Nb(NtBu) + OH⁻", "note": "The singlet of Nb(NtBu)(OH) lies too close to its triplet to be sure of its spin.", "ωB97M-V": 3.17, "PBE0-D3(BJ)": 3.06, "r²SCAN-D4": 3.12, "B2GP-PLYP-D3(BJ)": 3.15, "CCSD(T)": 3.11}, {"member": "e⁻ + Ta(NtBu)(OH) → Ta(NtBu) + OH⁻", "note": "In ωB97M-V, Ta(NtBu)(OH) is a mixture of spins (⟨S²⟩ is 0.19, against 0.00 for a pure singlet), and no energy is corrected for that.", "ωB97M-V": 3.42, "PBE0-D3(BJ)": 3.52, "r²SCAN-D4": 3.66, "B2GP-PLYP-D3(BJ)": 3.33, "CCSD(T)": 3.34}, {"member": "e⁻ + Mo(NtBu)(OH) → Mo(NtBu) + OH⁻", "note": "The methods disagree on the spin of Mo(NtBu): the quintet is lower in PBE0-D3(BJ) and r²SCAN-D4, by up to 0.35 eV. The relaxed Mo(NtBu) is taken as the triplet in every method. In the reference determinant of CCSD(T), Mo(NtBu) is a mixture of spins (⟨S²⟩ is 2.23, against 2.00 for a pure triplet), which makes CCSD(T) and B2GP-PLYP-D3(BJ) less sure.", "ωB97M-V": 3.32, "PBE0-D3(BJ)": 3.63, "r²SCAN-D4": 3.79, "B2GP-PLYP-D3(BJ)": 3.38, "CCSD(T)": 3.25}], "agreement": {"margin": 0.05, "all methods": {"on_each_member's_sign": {"agree": 3, "disagree": 0}, "on_each_pair's_order": {"agree": 2, "disagree": 1}}, "PBE0-D3(BJ) against ωB97M-V": {"on_each_member's_sign": {"agree": 3, "disagree": 0}, "on_each_pair's_order": {"agree": 2, "disagree": 1}, "mean_difference": 0.1, "mean_absolute_difference_as_percent_of_the_mean_size": 5.2, "mean_absolute_difference_in_changes_between_members_as_percent_of_their_mean_size": 168.0}, "r²SCAN-D4 against ωB97M-V": {"on_each_member's_sign": {"agree": 3, "disagree": 0}, "on_each_pair's_order": {"agree": 2, "disagree": 1}, "mean_difference": 0.22, "mean_absolute_difference_as_percent_of_the_mean_size": 7.7, "mean_absolute_difference_in_changes_between_members_as_percent_of_their_mean_size": 208.0}, "B2GP-PLYP-D3(BJ) against ωB97M-V": {"on_each_member's_sign": {"agree": 3, "disagree": 0}, "on_each_pair's_order": {"agree": 2, "disagree": 0, "too_close_to_tell": 1}, "mean_difference": -0.0167, "mean_absolute_difference_as_percent_of_the_mean_size": 1.7, "mean_absolute_difference_in_changes_between_members_as_percent_of_their_mean_size": 60.0}, "CCSD(T) against ωB97M-V": {"on_each_member's_sign": {"agree": 3, "disagree": 0}, "on_each_pair's_order": {"agree": 3, "disagree": 0}, "mean_difference": -0.07, "mean_absolute_difference_as_percent_of_the_mean_size": 2.1, "mean_absolute_difference_in_changes_between_members_as_percent_of_their_mean_size": 8.0}}}, {"quantity": "the threshold at 0 K of dissociative ionisation, in eV", "methods_and_checks": ["A threshold is the least energy that an electron has to bring for the parts at rest, with no barrier or resonance calculated, and a negative one means that the step gives out energy. Single points in PySCF, in a triple-zeta basis with diffuse functions (quadruple zeta for CCSD(T)), on ωB97X-D3(BJ) structures, with a shared spin–orbit shift and, unless the value is vertical, zero-point energy. A member may never have been made. Each ion has the lowest form that any start reached. Other isomers weren't searched for, and may lie lower. The check that follows covers only the members that are marked as within it. On 16 measured thresholds of dissociative ionisation (of halomethanes, three hydrides and three carbonyls), ωB97M-V is off by a mean of 0.25 eV (2.1%), which passes the limit of 3% that was set beforehand, as do its trends."], "members": [{"member": "e⁻ + Nb(NtBu)(OH) → Nb(NtBu)⁺ + OH + 2 e⁻", "note": "The singlet of Nb(NtBu)(OH) lies too close to its triplet to be sure of its spin.", "ωB97M-V": 11.14, "PBE0-D3(BJ)": 11.12, "r²SCAN-D4": 11.21, "B2GP-PLYP-D3(BJ)": 11.28, "CCSD(T)": 11.36}, {"member": "e⁻ + Ta(NtBu)(OH) → Ta(NtBu)⁺ + OH + 2 e⁻", "note": "The methods disagree on the spin of Ta(NtBu)⁺: the triplet is lower in PBE0-D3(BJ) and r²SCAN-D4, by up to 0.06 eV. The relaxed Ta(NtBu)⁺ is taken as the singlet in every method. In ωB97M-V, Ta(NtBu)(OH) is a mixture of spins (⟨S²⟩ is 0.19, against 0.00 for a pure singlet), and no energy is corrected for that. Its own record has more doubts.", "ωB97M-V": 12.01, "PBE0-D3(BJ)": 11.85, "r²SCAN-D4": 11.9, "B2GP-PLYP-D3(BJ)": 11.84, "CCSD(T)": 12.09}, {"member": "e⁻ + Mo(NtBu)(OH) → Mo(NtBu)⁺ + OH + 2 e⁻", "note": "In the reference determinant of B2GP-PLYP-D3(BJ), Mo(NtBu)⁺ is a mixture of spins (⟨S²⟩ is 4.16, against 3.75 for a pure quartet), which makes B2GP-PLYP-D3(BJ) less sure.", "ωB97M-V": 11.01, "PBE0-D3(BJ)": 10.87, "r²SCAN-D4": 10.92, "B2GP-PLYP-D3(BJ)": 11.12, "CCSD(T)": 11.07}], "agreement": {"margin": 0.05, "all methods": {"on_each_member's_sign": {"agree": 3, "disagree": 0}, "on_each_pair's_order": {"agree": 3, "disagree": 0}}, "PBE0-D3(BJ) against ωB97M-V": {"on_each_member's_sign": {"agree": 3, "disagree": 0}, "on_each_pair's_order": {"agree": 3, "disagree": 0}, "mean_difference": -0.107, "mean_absolute_difference_as_percent_of_the_mean_size": 0.9, "mean_absolute_difference_in_changes_between_members_as_percent_of_their_mean_size": 14.0}, "r²SCAN-D4 against ωB97M-V": {"on_each_member's_sign": {"agree": 3, "disagree": 0}, "on_each_pair's_order": {"agree": 3, "disagree": 0}, "mean_difference": -0.0433, "mean_absolute_difference_as_percent_of_the_mean_size": 0.8, "mean_absolute_difference_in_changes_between_members_as_percent_of_their_mean_size": 18.0}, "B2GP-PLYP-D3(BJ) against ωB97M-V": {"on_each_member's_sign": {"agree": 3, "disagree": 0}, "on_each_pair's_order": {"agree": 3, "disagree": 0}, "mean_difference": 0.0267, "mean_absolute_difference_as_percent_of_the_mean_size": 1.2, "mean_absolute_difference_in_changes_between_members_as_percent_of_their_mean_size": 31.0}, "CCSD(T) against ωB97M-V": {"on_each_member's_sign": {"agree": 3, "disagree": 0}, "on_each_pair's_order": {"agree": 3, "disagree": 0}, "mean_difference": 0.12, "mean_absolute_difference_as_percent_of_the_mean_size": 1.1, "mean_absolute_difference_in_changes_between_members_as_percent_of_their_mean_size": 16.0}}}, {"quantity": "the threshold at 0 K of dissociative attachment, with the electron on what remains, in eV", "methods_and_checks": ["A threshold is the least energy that an electron has to bring for the parts at rest, with no barrier or resonance calculated, and a negative one means that the step gives out energy. Single points in PySCF, in a triple-zeta basis with diffuse functions (quadruple zeta for CCSD(T)), on ωB97X-D3(BJ) structures, with a shared spin–orbit shift and, unless the value is vertical, zero-point energy. A member may never have been made. Each ion has the lowest form that any start reached. Other isomers weren't searched for, and may lie lower. Thresholds of attachment aren't checked against measurements."], "members": [{"member": "e⁻ + Nb(NtBu)(OH) → Nb(NtBu)⁻ + OH", "note": "The singlet of Nb(NtBu)(OH) lies too close to its triplet to be sure of its spin. In the reference determinant of CCSD(T), Nb(NtBu)⁻ is a mixture of spins (⟨S²⟩ is 2.29, against 2.00 for a pure triplet), which makes CCSD(T) and B2GP-PLYP-D3(BJ) less sure.", "ωB97M-V": 3.95, "PBE0-D3(BJ)": 3.93, "r²SCAN-D4": 4.04, "B2GP-PLYP-D3(BJ)": 4.13, "CCSD(T)": 3.84}, {"member": "e⁻ + Ta(NtBu)(OH) → Ta(NtBu)⁻ + OH", "note": "In ωB97M-V, Ta(NtBu)(OH) is a mixture of spins (⟨S²⟩ is 0.19, against 0.00 for a pure singlet), and no energy is corrected for that. In the reference determinant of CCSD(T), Ta(NtBu)⁻ is a mixture of spins (⟨S²⟩ is 2.20, against 2.00 for a pure triplet), which makes CCSD(T) and B2GP-PLYP-D3(BJ) less sure.", "ωB97M-V": 4.71, "PBE0-D3(BJ)": 4.56, "r²SCAN-D4": 4.64, "B2GP-PLYP-D3(BJ)": 4.84, "CCSD(T)": 4.63}, {"member": "e⁻ + Mo(NtBu)(OH) → Mo(NtBu)⁻ + OH", "note": "In the reference determinant of B2GP-PLYP-D3(BJ), Mo(NtBu)⁻ is a mixture of spins (⟨S²⟩ is 4.26, against 3.75 for a pure quartet), which makes B2GP-PLYP-D3(BJ) less sure.", "ωB97M-V": 4.23, "PBE0-D3(BJ)": 4.35, "r²SCAN-D4": 4.38, "B2GP-PLYP-D3(BJ)": 4.5, "CCSD(T)": 4.25}], "agreement": {"margin": 0.05, "all methods": {"on_each_member's_sign": {"agree": 3, "disagree": 0}, "on_each_pair's_order": {"agree": 3, "disagree": 0}}, "PBE0-D3(BJ) against ωB97M-V": {"on_each_member's_sign": {"agree": 3, "disagree": 0}, "on_each_pair's_order": {"agree": 3, "disagree": 0}, "mean_difference": -0.0167, "mean_absolute_difference_as_percent_of_the_mean_size": 2.2, "mean_absolute_difference_in_changes_between_members_as_percent_of_their_mean_size": 35.5}, "r²SCAN-D4 against ωB97M-V": {"on_each_member's_sign": {"agree": 3, "disagree": 0}, "on_each_pair's_order": {"agree": 3, "disagree": 0}, "mean_difference": 0.0567, "mean_absolute_difference_as_percent_of_the_mean_size": 2.4, "mean_absolute_difference_in_changes_between_members_as_percent_of_their_mean_size": 28.9}, "B2GP-PLYP-D3(BJ) against ωB97M-V": {"on_each_member's_sign": {"agree": 3, "disagree": 0}, "on_each_pair's_order": {"agree": 3, "disagree": 0}, "mean_difference": 0.193, "mean_absolute_difference_as_percent_of_the_mean_size": 4.5, "mean_absolute_difference_in_changes_between_members_as_percent_of_their_mean_size": 18.4}, "CCSD(T) against ωB97M-V": {"on_each_member's_sign": {"agree": 3, "disagree": 0}, "on_each_pair's_order": {"agree": 3, "disagree": 0}, "mean_difference": -0.0567, "mean_absolute_difference_as_percent_of_the_mean_size": 1.6, "mean_absolute_difference_in_changes_between_members_as_percent_of_their_mean_size": 17.1}}}]}